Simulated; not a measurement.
{"formula": "La2NiAu", "space_group": "Pmn2_1", "property": "Bader charges", "method": {"name": "r²SCAN, with Bader's analysis of the density", "program": "our DFT code", "known_error": "In our tests on over 100 crystals, our DFT code's and VASP's mean charges of an element differed by 0.01 e in the median, and by about 0.3 e at most, in perchlorates, where our DFT code's match a calculation with all the electrons."}, "notes": ["Sites are numbered by element in the order of the structure's list, and are given only where an element's atoms differ by 0.05 e or more.", "A Bader charge is not an oxidation state: in a salt it's usually smaller, and in an alloy it also counts how the atoms share the space.", "Our own script averages the atoms' charges, and gives any maximum of the density on a bond between two like atoms of a non-metal or metalloid to those atoms.", "Electrons between the atoms, as in an electride, count as an atom's unless the density has a maximum there.", "The values leave out spin–orbit coupling."], "caution": "The crystal's structure or ground state is in some doubt; see the notes after the results.", "structure": {"cell": {"a": 4.519, "b": 7.517, "c": 5.977}, "sites": [["La", "2a", 0, 0.055, 0], ["La", "2a", 0, 0.5777, 0.2134], ["Ni", "2a", 0, 0.2082, 0.5101], ["Au", "2a", 0, 0.7074, 0.7199]], "relaxed_in": "r²SCAN", "starting_structure": "a calculated one from the Open Quantum Materials Database"}, "values": {"mean_charges_e": {"La": 1.31, "Ni": -1.12, "Au": -1.5}, "charges_of_unlike_sites_e": {"La1": 1.27, "La2": 1.35}, "mean_basin_volumes_Å3": {"La": 24.1, "Ni": 23.3, "Au": 29.9}}, "ground_state": {"method": "r²SCAN", "program": "our DFT code", "energy_above_hull_meV_per_atom": 37, "magnetic_order": "none"}, "notes_on_the_results": {"notes": ["The remaining notes are on the crystal's structure and ground state.", "The crystal lies 37 meV per atom above another structure of this formula, one built by analogy with a form of La₂NiSb, in space group Pnma."]}, "run_times": {"this_property": ["Our DFT code, r²SCAN single point with Bader charges (8 atoms, 450 k-points): 96 s on 4 vCPUs (Intel Xeon)."]}}